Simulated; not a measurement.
{"formula": "Ca3WN4", "space_group": "Pmn2_1", "property": "relaxed structure and formation energy", "method": {"name": "r²SCAN", "program": "dft", "known_error": "On compounds other than oxides and halides in our tests, it missed measured formation enthalpies by 0.06 eV per atom and volumes by 1.6% on average. Its competing phases and elements may have used one too. Put on one zero, their energies agreed within 0.13 meV per atom in nine of ten, but about one magnetic run in fifty ended in another state."}, "notes": ["A learned potential took the relaxation's first steps, and DFT finished it. No distortion of lower symmetry was looked for, except any that an order of spins or orbitals brings, so the crystal may be unstable against one.", "The values with spin–orbit coupling rest on a further run, with no atom moved. All the others leave it out.", "The hull is built from a list of measured and predicted phases of these elements, in the same method. Most of those were relaxed by a learned potential and then loosely by DFT, which in a few left the potential's cell as it was.", "In our tests the cohesive energies of 22 transition metals missed by 0.4 eV per atom on average, and a compound carries its elements' errors in proportion.", "A label such as Ca1 counts that element's sites, in the structure's order.", "The formation energy is relative to fcc Ca, bcc W and N₂ molecules.", "Our list of phases has no other structure of this formula, so none was compared.", "The gap in r²SCAN is typically 20 to 30% too narrow, by our tests."], "values": {"formation_energy_eV_per_atom": -1.278, "energy_above_hull_meV_per_atom": 0, "cohesive_energy_eV_per_atom": 5.45, "band_gap_eV": 3.14, "gap_is_direct": true, "least_direct_gap_eV": 3.14, "density_g_per_cm3": 4.54, "volume_Å3_per_atom": 16.46, "magnetic_order": "none", "formation_energy_with_spin_orbit_eV_per_atom": -1.272, "band_gap_with_spin_orbit_eV": 3.13, "least_direct_gap_with_spin_orbit_eV": 3.13, "dimensions_of_bonding": 3, "is_polar": true, "nearest_neighbours_Å": {"W–N": 1.83, "Ca–N": 2.26}, "neighbours": {"Ca1": "5 N (1 at 2.26, 3 at 2.45 and 1 at 2.82 Å) [distorted CaN₅ trigonal bipyramid]", "Ca2": "5 N (4 at 2.26 to 2.43 and 1 at 2.85 Å) [distorted CaN₅ trigonal bipyramid]", "W": "4 N (1 at 1.83, 1 at 1.89 and 2 at 1.90 Å) [WN₄, with angles of 103, 115 and 117°]", "N1": "1 W at 1.89 Å and 4 Ca (2 at 2.38, 1 at 2.45 and 1 at 2.82 Å)", "N2": "1 W at 1.83 Å and 3 Ca at 2.26 Å", "N3": "1 W at 1.90 Å and 4 Ca (3 at 2.39 to 2.45 and 1 at 2.85 Å)"}, "shortest_distances_of_other_pairs_Å": {"Ca–W": 3.23, "Ca–Ca": 3.41}, "lowest_mixture_of_other_formulas": [{"formula": "Ca3W2N6", "space_group": "I4/mmm", "share_of_atoms": 0.688, "formation_energy_eV_per_atom": -1.102, "structure_is_by_analogy": true}, {"formula": "Ca3N2", "space_group": "Ia-3", "share_of_atoms": 0.312, "formation_energy_eV_per_atom": -0.953, "structure_is_from": "the Materials Project"}], "energy_above_that_mixture_meV_per_atom": -223}, "structure": {"cell": {"a": 7.631, "b": 6.594, "c": 5.235}, "sites": [["Ca", "2a", 0, 0.152, 0], ["Ca", "4b", 0.2438, 0.3277, 0.4998], ["W", "2a", 0, 0.8243, 0.459], ["N", "2a", 0, 0.1048, 0.5358], ["N", "2a", 0, 0.8208, 0.1086], ["N", "4b", 0.2115, 0.6875, 0.54]], "relaxed_in": "r²SCAN", "before_relaxation": {"source": "a calculated one from the Open Quantum Materials Database", "space_group": "Pmn2_1", "cell": {"a": 7.62, "b": 6.594, "c": 5.227}, "sites": [["Ca", "2a", 0, 0.1528, 0], ["Ca", "4b", 0.2438, 0.3284, 0.4996], ["W", "2a", 0, 0.8245, 0.4606], ["N", "2a", 0, 0.1072, 0.5374], ["N", "2a", 0, 0.8209, 0.1062], ["N", "4b", 0.2138, 0.6866, 0.5409]]}}, "notes_on_the_results": {"notes": ["Through its 5 N, each Ca shares edges with 4 Ca and 1 W, and corners with 6 Ca (Ca–N–Ca 103 to 166°) and 3 W. Through its 4 N, W shares edges with 3 Ca, and corners with 9 Ca.", "The relaxed crystal is itself among the listed phases, one from OQMD.", "No moments survive from a start with parallel spins.", "The band gap is direct, at the zone-boundary point k = (0, 0.5, 0). Here k is in the reciprocal axes of the conventional cell."]}, "run_times": {"relaxation_and_ground_state": ["The learned potential PET-MAD, first guess at the structure, which DFT may not use (16 atoms): 11 s on 4 vCPUs (Intel Xeon).", "r²SCAN single point, 3 runs (16 atoms): from 8 s (24 k-points) to 22 s (144 k-points) on 4 vCPUs (AMD EPYC), summing to 50 s.", "r²SCAN relaxation (16 atoms, 54 k-points, 5 steps): 9 s on 16 vCPUs (AMD EPYC).", "r²SCAN single point with band energies (16 atoms, 54 k-points, bands at 73 k-points): 14 s on 16 vCPUs (AMD EPYC).", "r²SCAN single point with band energies, 2 runs (16 atoms, 54 k-points): 13 s (bands at 7 k-points) and 15 s (bands at 13 k-points) on 4 vCPUs (AMD EPYC).", "r²SCAN+SOC single point with band energies (16 atoms, 24 k-points, bands at 13 k-points): 15 s on 16 vCPUs (AMD EPYC).", "Together these used 16 vCPU-minutes."]}}